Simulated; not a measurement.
{"formula": "Y2Cr4Zn3C3", "space_group": "C2/c", "property": "magnetic ground state among collinear orders", "method": {"name": "r²SCAN", "program": "dft", "known_error": "On metals of V to Ni other than oxides and halides in our tests, it told rightly whether a magnet has a net moment or is an antiferromagnet in 82 of 96, made strong magnets' net moments 14% too large on average, and gave moments to 13 of 22 that have no magnetic order. Its competing phases and elements may have used any of our builds. Put on one zero, their energies agreed within 0.13 meV per atom in nine of ten, but about one magnetic run in fifty ended in another state."}, "notes": ["The moments are spins alone, and a site's is that within a sphere whose radius is about 0.4 of its atom's shortest bond.", "A label such as Cr1 counts that element's sites, in the structure's order.", "r²SCAN puts the magnetic metals Cr, Fe and Co too low in energy beside many of their compounds, so one that has been made can seem unstable, most of all where that element is among its competing phases.", "Plain r²SCAN's moments in the antiferromagnetic metals that we tested were about right where the measured ones are large, but 1 to 2 μB too high where those are about 2 μB or less. Plain r²SCAN also gives moments, small or large, to many metals that have no magnetic order."], "caution": "Some of these results are doubtful; see the notes after them.", "structure": {"cell": {"a": 9.258, "b": 5.344, "c": 13.583, "beta": 103.2}, "sites": [["Y", "8f", 0.0396, 0.0789, 0.8816], ["Cr", "8f", 0.1075, 0.4047, 0.0713], ["Cr", "8f", 0.2325, 0.423, 0.4286], ["Zn", "4e", 0, 0.4238, 0.25], ["Zn", "8f", 0.248, 0.1651, 0.25], ["C", "4c", 0.25, 0.25, 0], ["C", "8f", 0.0889, 0.2675, 0.4998]], "relaxed_in": "r²SCAN", "starting_structure": "a calculated one from the Open Quantum Materials Database"}, "values": {"magnetic_order": "antiferromagnetic", "kind_of_order_is_decided_in_this_method": true, "net_moment_μB_per_formula_unit": 0.0, "site_moments_μB": {"Cr1": [1.65, -1.65], "Cr2": [1.67, -1.67]}, "list_of_orders": [{"order": "the ground state's order (spins opposed in all of the Cr1–Cr1 pairs at 2.66 Å, all of the Cr2–Cr2 pairs at 2.66 Å and all of the Cr1–Cr2 pairs at 4.72 Å)", "energy_meV_per_magnetic_atom": -12.0}, {"order": "spins opposed in all of the Cr1–Cr1 pairs at 2.66 Å, none of the Cr2–Cr2 pairs at 2.66 Å and all of the Cr1–Cr2 pairs at 4.72 Å", "energy_meV_per_magnetic_atom": -7.8}, {"order": "spins opposed in all of the Cr1–Cr1 pairs at 2.66 Å, none of the Cr2–Cr2 pairs at 2.66 Å and none of the Cr1–Cr2 pairs at 4.72 Å", "energy_meV_per_magnetic_atom": -6.4}, {"order": "parallel spins", "energy_meV_per_magnetic_atom": 0}]}, "ground_state": {"method": "r²SCAN", "program": "dft", "energy_above_hull_meV_per_atom": 14}, "notes_on_the_results": {"notes": ["By their coarse meshes of k-points, the list's energies can be several meV off.", "Spins are opposed in all of the Cr1–Cr2 pairs at 2.64 Å and in all of the Cr1–Cr1 pairs at 2.64 Å. The spins form alternating (001) layers, 1.9 to 4.7 Å apart.", "This is the lowest state found from 58 collinear starts. The list's distances and energies, per Cr, are from rougher runs with fewer k-points, on the structure relaxed from parallel spins. With the two compared states relaxed and with the full k-points, this state lies 23 meV per Cr below parallel spins. The list leaves out further states, from −2.0 up."]}}